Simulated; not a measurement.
{"material": "AuSn on SiGe(110)", "family": "metallic compounds on silicon and germanium", "design": {"semiconductor": "SiGe", "face": "(110)", "contact": "AuSn"}, "name": "AuSn on SiGe(110)", "semiconductor": "SiGe", "semiconductor_face": "(110)", "contact": "AuSn", "contact_structure": "relaxed from COD 1510301", "contact_space_group": "P6_3/mmc", "spin": "none, so any magnetic order is left out", "terminating_element": null, "segregated_element": null, "method": "Periodic cells of alternating semiconductor and contact, each with two interfaces and its own orientation of the contact, which takes the strain. The learned potential PET-MAD chose each cell's endings and arrangement. Our DFT code then relaxed all but the semiconductor's middle in r²SCAN (PAW, 480 eV). A barrier joins r²SCAN's Fermi level to the bulk's HSE06 band edges through the electrostatic potential in that middle, with spin–orbit coupling in the valence edge. It and the interface energy are means of the cell's two interfaces. The interface energy is against the bulk semiconductor and the strained contact, whose strain energy is the learned potential's, at the chemical potentials given, which are in the middle of any range that is left free, and against the pure element for any added atoms. That with no reservoir has each cell at the potentials that favour it least, of those that the two crystals allow. A relaxation has settled once its forces are under 0.12 eV/Å and the next step promises under 0.03 eV, or once they are under 0.35 eV/Å and two steps have gained under 0.03 eV.", "check_against_measurements": {"summary": "This method failed its comparison with measurements on such contacts. Against published barriers of 12 compound contacts on Si and Ge, half of them sputtered nitrides and most with one reading, it was 0.30 eV off (root mean square). The difference between two contacts was 0.36 eV off, which is worse than the 0.26 eV of predicting none, and had the right sign in only 7 of 18 pairs that differ by 0.2 eV or more. Three of the nitrides, including the worst miss, had an amorphous layer at the interface, which the calculation lacks, but it fails without them too. SiGe and interface energies are unchecked. So these values are this method's, and aren't known to be a real contact's.", "properties": {}}, "notes": ["every interface is clean and at 0 K; the search lets the outer 3 to 4 Å of each crystal mix, which for a reactive metal can take up most or all of the contact, as that may be only 11 Å thick", "the search is short and can miss the lowest arrangement, and the barriers have no image lowering or band bending", "the k-mesh is shifted to leave out the zone's centre, so states at a band's very edge aren't sampled; a negative barrier means that the Fermi level lies in the band, and its size is rough", "VASP supplied the band edges' small steps from the k-mesh to the true extrema, and the spin–orbit shift", "SiGe is an ordered crystal, which stands for the alloy with equal parts"], "electron_barrier_eV": 0.82, "hole_barrier_eV": 0.22, "hse06_band_gap_eV": 1.03, "interface_energy_J_per_m2": 0.66, "interface_energy_with_no_reservoir_J_per_m2": 0.75, "values_are": "means over the cells", "cells_without_a_result": 0, "barrier_standard_error_eV": 0.1, "barrier_standard_error_is": "from the 0.14 eV by which such a contact's cells usually scatter", "chemical_potentials_against_the_elements_eV": {"Si": 0.01, "Ge": 0.01, "Au": -0.19, "Sn": -0.19}, "cells": [{"contact_face": "(0001)", "contact_strains_percent": [4.0, 1.9], "area_angstrom2": 87.0, "formula": "Au25Ge56Si56Sn28", "electron_barrier_eV": 0.8, "hole_barrier_eV": 0.23, "interface_energy_J_per_m2": 0.65, "k_mesh": [4, 2, 1], "largest_force_eV_per_angstrom": 0.057, "relaxation_settled": true, "thickest_mixed_layer_angstrom": 0.0, "contact_atoms": 53, "contact_atoms_over_3.6_angstrom_from_the_semiconductors": 35, "structure_from_the_learned_potential": {"lattice_angstrom": [[-7.841, 0.0, 0.0], [-3.921, -11.089, 0.0], [-0.912, 0.582, 43.043]], "species": ["Sn", "Sn", "Sn", "Sn", "Sn", "Sn", "Sn", "Au", "Sn", "Au", "Sn", "Au", "Au", "Au", "Si", "Ge", "Si", "Si", "Ge", "Si", "Ge", "Ge", "Ge", "Si", "Ge", "Si", "Ge", "Si", "Ge", "Si", "Ge", "Ge", "Si", "Si", "Si", "Ge", "Si", "Ge", "Si", "Si", "Si", "Si", "Ge", "Ge", "Ge", "Ge", "Si", "Si", "Si", "Si", "Ge", "Ge", "Ge", "Ge", "Si", "Si", "Si", "Si", "Ge", "Ge", "Ge", "Ge", "Si", "Si", "Si", "Si", "Ge", "Ge", "Ge", "Ge", "Si", "Si", "Si", "Si", "Ge", "Ge", "Ge", "Ge", "Si", "Si", "Si", "Si", "Ge", "Ge", "Ge", "Ge", "Si", "Si", "Si", "Si", "Ge", "Ge", "Ge", "Ge", "Si", "Si", "Si", "Si", "Ge", "Ge", "Ge", "Ge", "Ge", "Ge", "Ge", "Ge", "Si", "Si", "Si", "Si", "Si", "Ge", "Si", "Si", "Si", "Ge", "Ge", "Ge", "Ge", "Ge", "Si", "Ge", "Ge", "Si", "Si", "Si", "Au", "Au", "Au", "Sn", "Sn", "Au", "Sn", "Au", "Sn", "Sn", "Sn", "Sn", "Sn", "Sn", "Au", "Au", "Au", "Au", "Au", "Sn", "Sn", "Sn", "Sn", "Sn", "Au", "Au", "Au", "Au", "Au", "Sn", "Sn", "Sn", "Sn", "Sn", "Au", "Au", "Au", "Au", "Au"], "cartesian_positions_angstrom": [[-11.296, -10.72, -18.819], [-3.511, -6.325, -18.774], [-7.111, -4.006, -18.552], [-3.49, -1.772, -18.519], [-7.393, -8.359, -18.402], [-9.546, -4.491, -16.727], [-9.944, -8.768, -16.254], [-7.595, -0.069, -16.226], [-6.22, -2.579, -16.044], [-3.629, -6.422, -16.057], [-5.498, -8.424, -15.966], [-7.863, -6.807, -15.957], [-3.803, -1.316, -15.878], [-1.152, -2.205, -15.209], [-3.87, -5.438, -13.873], [-5.889, -4.129, -13.802], [-7.801, -5.593, -13.863], [-3.918, -0.088, -13.816], [-9.834, -9.832, -13.732], [-0.12, -0.116, -13.754], [-5.921, -9.731, -13.653], [-1.861, -4.096, -13.634], [-3.902, -6.875, -11.883], [-9.814, -8.324, -11.847], [-7.845, -6.932, -11.843], [-5.861, -2.792, -11.802], [-3.902, -1.392, -11.787], [-5.867, -8.276, -11.773], [-7.817, -1.416, -11.732], [-1.938, -2.766, -11.675], [-9.789, -9.666, -9.836], [-5.876, -4.172, -9.831], [-3.919, -5.566, -9.845], [-3.916, 0.015, -9.835], [-7.842, -5.564, -9.844], [-5.865, -9.684, -9.816], [-7.818, 0.022, -9.812], [-1.959, -4.182, -9.758], [-5.875, -2.778, -7.864], [-9.794, -8.311, -7.853], [-5.877, -8.322, -7.84], [-1.958, -2.767, -7.827], [-3.918, -1.375, -7.863], [-3.918, -6.935, -7.864], [-7.83, -6.929, -7.861], [-7.831, -1.382, -7.855], [-7.836, -5.546, -5.891], [-3.919, -5.548, -5.893], [-3.922, -0.003, -5.887], [0.005, -0.003, -5.885], [-9.798, -9.7, -5.887], [-5.878, -9.709, -5.879], [-5.875, -4.155, -5.889], [-1.957, -4.16, -5.874], [-5.881, -2.772, -3.921], [-1.96, -2.772, -3.921], [-5.881, -8.317, -3.921], [-9.802, -8.317, -3.921], [-7.841, -6.931, -3.921], [-3.921, -6.931, -3.921], [-3.921, -1.386, -3.921], [-7.841, -1.386, -3.921], [-3.921, 0.0, -1.96], [0.0, 0.0, -1.96], [-3.921, -5.545, -1.96], [-7.841, -5.545, -1.96], [-5.881, -4.158, -1.96], [-1.96, -4.158, -1.96], [-5.881, -9.703, -1.96], [-9.802, -9.703, -1.96], [-5.881, -8.317, 0.0], [-9.802, -8.317, 0.0], [-1.96, -2.772, 0.0], [-5.881, -2.772, 0.0], [-3.921, -1.386, 0.0], [-7.841, -1.386, 0.0], [-3.921, -6.931, 0.0], [-7.841, -6.931, 0.0], [-3.921, -5.545, 1.96], [-7.841, -5.545, 1.96], [0.0, 0.0, 1.96], [-3.921, 0.0, 1.96], [-5.881, -9.703, 1.96], [-9.802, -9.703, 1.96], [-1.96, -4.158, 1.96], [-5.881, -4.158, 1.96], [-1.96, -2.772, 3.921], [-5.881, -2.772, 3.921], [-9.802, -8.317, 3.921], [-5.881, -8.317, 3.921], [-3.921, -6.931, 3.921], [-7.841, -6.931, 3.921], [-7.841, -1.386, 3.921], [-3.921, -1.386, 3.921], [-0.003, -0.01, 5.896], [-3.929, 0.005, 5.872], [-7.848, -5.549, 5.88], [-3.922, -5.54, 5.883], [-1.96, -4.154, 5.892], [-5.888, -4.162, 5.892], [-9.809, -9.694, 5.896], [-5.88, -9.703, 5.88], [-3.94, -1.408, 7.806], [-7.85, -1.401, 7.869], [-3.919, -6.904, 7.86], [-7.845, -6.918, 7.854], [-5.875, -8.296, 7.83], [-9.81, -8.317, 7.878], [-1.978, -2.785, 7.875], [-5.895, -2.797, 7.877], [-3.92, -0.002, 9.736], [-5.877, -9.736, 9.743], [-7.86, -5.513, 9.812], [-7.85, -0.031, 9.851], [-3.944, -5.55, 9.856], [-9.809, -9.717, 9.843], [-1.982, -4.153, 9.865], [-5.889, -4.123, 9.902], [-3.834, -1.391, 11.677], [-3.953, -7.052, 11.74], [-6.001, -8.376, 11.718], [-7.913, -6.941, 11.715], [-7.902, -1.37, 11.863], [-9.815, -8.42, 11.884], [-5.872, -2.682, 11.884], [-1.946, -2.874, 11.921], [-7.028, -10.405, 13.021], [-9.734, -9.788, 13.867], [-1.949, -4.218, 13.916], [-4.39, -10.89, 14.102], [-4.137, -5.926, 14.172], [-5.663, -3.596, 14.093], [-7.431, -5.737, 14.122], [-5.738, -8.321, 14.232], [-4.369, -1.16, 14.668], [-9.636, -5.566, 16.455], [-1.804, -1.158, 16.498], [-9.586, -10.086, 16.613], [-5.676, -3.453, 16.797], [-5.664, -7.849, 16.826], [-3.022, -3.402, 17.72], [-7.024, -1.189, 17.651], [-7.01, -10.124, 17.752], [-2.997, -7.796, 17.62], [-7.071, -5.663, 17.733], [-4.369, -1.238, 19.166], [-4.38, -10.065, 19.051], [-8.298, -7.893, 19.143], [-4.361, -5.614, 19.147], [-8.318, -3.418, 19.095], [-3.002, -3.443, 20.623], [-6.984, -1.217, 20.457], [-6.959, -10.095, 20.603], [-3.054, -7.887, 20.478], [-6.971, -5.618, 20.539], [-1.731, -1.21, 21.993], [-9.539, -10.102, 21.928], [-5.657, -7.886, 21.92], [-9.573, -5.666, 21.971], [-5.576, -3.446, 21.938], [-2.978, -3.395, 23.499], [-6.884, -1.234, 23.242], [-7.057, -10.036, 23.487], [-3.0, -7.913, 23.313], [-7.007, -5.687, 23.348]]}, "structure_relaxed_in_r2scan": {"lattice_angstrom": [[-7.841, 0.0, 0.0], [-3.921, -11.089, 0.0], [-0.866, 0.538, 43.027]], "species": ["Sn", "Sn", "Sn", "Sn", "Sn", "Sn", "Sn", "Au", "Sn", "Au", "Sn", "Au", "Au", "Au", "Si", "Ge", "Si", "Si", "Ge", "Si", "Ge", "Ge", "Ge", "Si", "Ge", "Si", "Ge", "Si", "Ge", "Si", "Ge", "Ge", "Si", "Si", "Si", "Ge", "Si", "Ge", "Si", "Si", "Si", "Si", "Ge", "Ge", "Ge", "Ge", "Si", "Si", "Si", "Si", "Ge", "Ge", "Ge", "Ge", "Si", "Si", "Si", "Si", "Ge", "Ge", "Ge", "Ge", "Si", "Si", "Si", "Si", "Ge", "Ge", "Ge", "Ge", "Si", "Si", "Si", "Si", "Ge", "Ge", "Ge", "Ge", "Si", "Si", "Si", "Si", "Ge", "Ge", "Ge", "Ge", "Si", "Si", "Si", "Si", "Ge", "Ge", "Ge", "Ge", "Si", "Si", "Si", "Si", "Ge", "Ge", "Ge", "Ge", "Ge", "Ge", "Ge", "Ge", "Si", "Si", "Si", "Si", "Si", "Ge", "Si", "Si", "Si", "Ge", "Ge", "Ge", "Ge", "Ge", "Si", "Ge", "Ge", "Si", "Si", "Si", "Au", "Au", "Au", "Sn", "Sn", "Au", "Sn", "Au", "Sn", "Sn", "Sn", "Sn", "Sn", "Sn", "Au", "Au", "Au", "Au", "Au", "Sn", "Sn", "Sn", "Sn", "Sn", "Au", "Au", "Au", "Au", "Au", "Sn", "Sn", "Sn", "Sn", "Sn", "Au", "Au", "Au", "Au", "Au"], "cartesian_positions_angstrom": [[-11.286, -10.655, -18.774], [-3.559, -6.284, -18.748], [-7.151, -4.008, -18.494], [-3.522, -1.737, -18.509], [-7.443, -8.351, -18.437], [-9.558, -4.501, -16.716], [-9.908, -8.757, -16.235], [-7.592, -0.078, -16.194], [-6.193, -2.567, -16.038], [-3.638, -6.449, -16.026], [-5.551, -8.378, -15.932], [-7.867, -6.804, -15.919], [-3.77, -1.335, -15.842], [-1.145, -2.198, -15.164], [-3.872, -5.448, -13.854], [-5.876, -4.116, -13.795], [-7.785, -5.58, -13.834], [-3.906, -0.105, -13.797], [-9.823, -9.864, -13.725], [-0.12, -0.115, -13.719], [-5.92, -9.742, -13.65], [-1.856, -4.125, -13.618], [-3.908, -6.879, -11.872], [-9.823, -8.329, -11.838], [-7.85, -6.946, -11.844], [-5.856, -2.795, -11.784], [-3.901, -1.4, -11.776], [-5.866, -8.281, -11.767], [-7.811, -1.421, -11.717], [-1.935, -2.768, -11.669], [-9.79, -9.675, -9.833], [-5.876, -4.183, -9.829], [-3.916, -5.567, -9.84], [-3.914, 0.015, -9.834], [-7.844, -5.566, -9.846], [-5.867, -9.686, -9.813], [-7.819, 0.024, -9.805], [-1.962, -4.187, -9.758], [-5.876, -2.779, -7.866], [-9.795, -8.31, -7.853], [-5.877, -8.321, -7.841], [-1.956, -2.765, -7.83], [-3.919, -1.376, -7.864], [-3.919, -6.934, -7.861], [-7.834, -6.929, -7.862], [-7.832, -1.381, -7.852], [-7.837, -5.544, -5.891], [-3.919, -5.547, -5.892], [-3.921, -0.004, -5.888], [0.005, -0.001, -5.884], [-9.798, -9.7, -5.889], [-5.88, -9.706, -5.882], [-5.877, -4.154, -5.891], [-1.958, -4.158, -5.878], [-5.881, -2.772, -3.921], [-1.96, -2.772, -3.921], [-5.881, -8.317, -3.921], [-9.802, -8.317, -3.921], [-7.841, -6.931, -3.921], [-3.921, -6.931, -3.921], [-3.921, -1.386, -3.921], [-7.841, -1.386, -3.921], [-3.921, 0.0, -1.96], [0.0, 0.0, -1.96], [-3.921, -5.545, -1.96], [-7.841, -5.545, -1.96], [-5.881, -4.158, -1.96], [-1.96, -4.158, -1.96], [-5.881, -9.703, -1.96], [-9.802, -9.703, -1.96], [-5.881, -8.317, 0.0], [-9.802, -8.317, 0.0], [-1.96, -2.772, 0.0], [-5.881, -2.772, 0.0], [-3.921, -1.386, 0.0], [-7.841, -1.386, 0.0], [-3.921, -6.931, 0.0], [-7.841, -6.931, 0.0], [-3.921, -5.545, 1.96], [-7.841, -5.545, 1.96], [0.0, 0.0, 1.96], [-3.921, 0.0, 1.96], [-5.881, -9.703, 1.96], [-9.802, -9.703, 1.96], [-1.96, -4.158, 1.96], [-5.881, -4.158, 1.96], [-1.96, -2.772, 3.921], [-5.881, -2.772, 3.921], [-9.802, -8.317, 3.921], [-5.881, -8.317, 3.921], [-3.921, -6.931, 3.921], [-7.841, -6.931, 3.921], [-7.841, -1.386, 3.921], [-3.921, -1.386, 3.921], [-0.003, -0.01, 5.895], [-3.929, 0.004, 5.874], [-7.849, -5.548, 5.88], [-3.92, -5.54, 5.883], [-1.962, -4.155, 5.892], [-5.889, -4.163, 5.892], [-9.811, -9.694, 5.898], [-5.881, -9.704, 5.879], [-3.943, -1.413, 7.809], [-7.853, -1.405, 7.862], [-3.921, -6.907, 7.859], [-7.846, -6.922, 7.848], [-5.874, -8.292, 7.823], [-9.81, -8.317, 7.879], [-1.98, -2.787, 7.873], [-5.897, -2.797, 7.874], [-3.913, -0.003, 9.732], [-5.874, -9.735, 9.73], [-7.864, -5.518, 9.798], [-7.847, -0.028, 9.83], [-3.956, -5.547, 9.852], [-9.808, -9.726, 9.839], [-1.986, -4.161, 9.865], [-5.9, -4.124, 9.898], [-3.813, -1.409, 11.664], [-3.959, -7.071, 11.736], [-6.016, -8.371, 11.696], [-7.931, -6.946, 11.705], [-7.88, -1.347, 11.852], [-9.822, -8.434, 11.873], [-5.856, -2.665, 11.857], [-1.916, -2.867, 11.9], [-7.014, -10.38, 12.979], [-9.699, -9.788, 13.856], [-1.925, -4.211, 13.894], [-4.382, -10.83, 14.054], [-4.117, -5.864, 14.136], [-5.682, -3.578, 14.074], [-7.439, -5.728, 14.08], [-5.782, -8.261, 14.23], [-4.346, -1.16, 14.631], [-9.602, -5.571, 16.502], [-1.835, -1.177, 16.453], [-9.585, -10.105, 16.61], [-5.674, -3.501, 16.792], [-5.679, -7.836, 16.827], [-3.028, -3.401, 17.742], [-7.028, -1.216, 17.64], [-7.016, -10.107, 17.76], [-3.001, -7.804, 17.597], [-7.097, -5.676, 17.806], [-4.368, -1.209, 19.175], [-4.4, -10.05, 19.066], [-8.348, -7.89, 19.204], [-4.387, -5.605, 19.104], [-8.345, -3.41, 19.097], [-2.97, -3.437, 20.612], [-7.008, -1.215, 20.447], [-6.922, -10.072, 20.614], [-3.072, -7.833, 20.446], [-6.959, -5.631, 20.568], [-1.689, -1.214, 21.99], [-9.496, -10.12, 21.888], [-5.572, -7.91, 21.953], [-9.546, -5.672, 21.969], [-5.523, -3.443, 21.936], [-2.962, -3.405, 23.474], [-6.865, -1.245, 23.234], [-7.009, -10.064, 23.487], [-2.958, -7.905, 23.277], [-6.986, -5.713, 23.335]]}}, {"contact_face": "(10-11)", "contact_strains_percent": [4.0, -5.3], "area_angstrom2": 87.0, "formula": "Au24Ge52Si52Sn30", "electron_barrier_eV": 0.83, "hole_barrier_eV": 0.2, "interface_energy_J_per_m2": 0.68, "k_mesh": [4, 2, 1], "largest_force_eV_per_angstrom": 0.05, "relaxation_settled": true, "thickest_mixed_layer_angstrom": 0.0, "contact_atoms": 54, "contact_atoms_over_3.6_angstrom_from_the_semiconductors": 39, "structure_from_the_learned_potential": {"lattice_angstrom": [[3.921, 5.545, 0.0], [-11.762, 5.545, 0.0], [0.225, -0.416, 40.805]], "species": ["Sn", "Sn", "Sn", "Au", "Au", "Au", "Sn", "Au", "Sn", "Sn", "Au", "Sn", "Sn", "Sn", "Si", "Si", "Ge", "Si", "Ge", "Si", "Ge", "Ge", "Si", "Ge", "Ge", "Ge", "Si", "Ge", "Si", "Si", "Si", "Si", "Si", "Ge", "Si", "Ge", "Ge", "Ge", "Si", "Si", "Si", "Si", "Ge", "Ge", "Ge", "Ge", "Si", "Si", "Si", "Si", "Ge", "Ge", "Ge", "Ge", "Si", "Si", "Si", "Si", "Ge", "Ge", "Ge", "Ge", "Si", "Si", "Si", "Si", "Ge", "Ge", "Ge", "Ge", "Si", "Si", "Si", "Si", "Ge", "Ge", "Ge", "Ge", "Si", "Si", "Si", "Si", "Ge", "Ge", "Ge", "Ge", "Si", "Si", "Si", "Si", "Ge", "Ge", "Ge", "Ge", "Ge", "Ge", "Si", "Ge", "Ge", "Si", "Si", "Si", "Ge", "Si", "Si", "Si", "Ge", "Ge", "Si", "Ge", "Ge", "Si", "Ge", "Ge", "Si", "Si", "Ge", "Si", "Sn", "Au", "Sn", "Sn", "Sn", "Sn", "Sn", "Au", "Au", "Au", "Au", "Au", "Au", "Sn", "Sn", "Sn", "Sn", "Sn", "Sn", "Au", "Au", "Au", "Sn", "Sn", "Sn", "Au", "Au", "Au", "Sn", "Sn", "Sn", "Au", "Au", "Au", "Sn", "Sn", "Sn", "Au", "Au", "Au"], "cartesian_positions_angstrom": [[-3.879, 6.917, -17.188], [-10.483, 4.975, -17.294], [-1.216, 3.181, -16.969], [-5.858, 5.67, -15.681], [-3.556, 2.349, -15.464], [-8.258, 8.998, -15.737], [-6.012, 8.055, -14.429], [-1.056, 2.572, -14.226], [-3.632, 4.863, -14.269], [-8.159, 4.919, -14.342], [-1.941, 6.969, -13.983], [-9.934, 7.298, -14.205], [0.164, 5.181, -14.13], [3.227, 5.432, -13.952], [-1.97, 8.195, -11.92], [-1.859, 2.807, -11.848], [-3.935, 4.038, -11.751], [-5.92, 8.351, -11.794], [-7.815, 4.098, -11.783], [-9.806, 8.324, -11.734], [0.049, 4.222, -11.597], [-7.878, 9.733, -11.661], [-3.922, 5.523, -9.865], [-1.974, 6.93, -9.861], [-5.894, 6.903, -9.862], [-1.923, 1.438, -9.843], [-7.837, 5.514, -9.844], [-9.789, 6.902, -9.808], [0.029, 5.632, -9.716], [3.913, 5.567, -9.741], [-1.969, 8.303, -7.877], [-5.877, 8.296, -7.878], [-1.945, 2.807, -7.867], [-3.93, 4.164, -7.872], [-9.795, 8.306, -7.848], [-7.84, 4.151, -7.861], [0.024, 4.184, -7.812], [-7.834, 9.688, -7.82], [-7.843, 5.537, -5.892], [-3.925, 5.538, -5.893], [0.004, 0.001, -5.875], [0.009, 5.563, -5.862], [-5.88, 6.928, -5.894], [-1.963, 6.932, -5.894], [-9.797, 6.93, -5.881], [-1.949, 1.405, -5.898], [-5.881, 8.317, -3.921], [-5.881, 2.772, -3.921], [1.96, 2.772, -3.921], [-1.96, 2.772, -3.921], [-7.841, 4.158, -3.921], [-3.921, 4.158, -3.921], [-7.841, 9.703, -3.921], [0.0, 4.158, -3.921], [-7.841, 5.545, -1.96], [-3.921, 5.545, -1.96], [0.0, 0.0, -1.96], [0.0, 5.545, -1.96], [-5.881, 6.931, -1.96], [-1.96, 6.931, -1.96], [-9.802, 6.931, -1.96], [-1.96, 1.386, -1.96], [-5.881, 8.317, 0.0], [-5.881, 2.772, 0.0], [1.96, 2.772, 0.0], [-1.96, 2.772, 0.0], [-7.841, 4.158, 0.0], [-3.921, 4.158, 0.0], [-7.841, 9.703, 0.0], [0.0, 4.158, 0.0], [-7.841, 5.545, 1.96], [-3.921, 5.545, 1.96], [0.0, 0.0, 1.96], [0.0, 5.545, 1.96], [-5.881, 6.931, 1.96], [-1.96, 6.931, 1.96], [-9.802, 6.931, 1.96], [-1.96, 1.386, 1.96], [-5.881, 8.317, 3.921], [-5.881, 2.772, 3.921], [1.96, 2.772, 3.921], [-1.96, 2.772, 3.921], [-7.841, 4.158, 3.921], [-3.921, 4.158, 3.921], [-7.841, 9.703, 3.921], [0.0, 4.158, 3.921], [-7.847, 5.531, 5.884], [-3.916, 5.545, 5.897], [-0.01, -0.004, 5.878], [-0.005, 5.547, 5.895], [-5.887, 6.922, 5.889], [-1.952, 6.938, 5.902], [-9.811, 6.92, 5.853], [-1.963, 1.396, 5.9], [-7.839, 4.108, 7.826], [-7.861, 9.685, 7.829], [1.927, 2.781, 7.784], [-3.907, 4.184, 7.889], [-0.019, 4.193, 7.889], [-1.965, 2.78, 7.88], [-1.935, 8.309, 7.888], [-5.898, 8.286, 7.869], [-9.807, 6.864, 9.649], [-7.868, 5.48, 9.774], [-7.866, 11.076, 9.782], [-3.9, 5.58, 9.868], [-1.97, 1.398, 9.86], [-5.905, 6.889, 9.839], [-0.0, 5.568, 9.897], [-1.958, 6.999, 9.925], [-7.884, 9.592, 11.651], [-9.787, 8.15, 11.622], [0.063, 4.057, 11.77], [-8.017, 4.265, 11.845], [-1.973, 2.798, 11.829], [-5.926, 2.985, 11.843], [-3.89, 4.268, 11.881], [-5.942, 8.22, 11.846], [-9.13, 6.383, 13.494], [-6.483, 6.909, 13.796], [-4.122, 5.759, 14.184], [-7.701, 10.591, 14.134], [-1.565, 1.826, 14.258], [-1.934, 7.636, 14.289], [0.393, 4.084, 14.462], [-9.028, 8.438, 15.424], [-6.274, 4.494, 15.52], [0.144, 6.52, 15.628], [-6.956, 9.646, 16.869], [-1.771, 2.216, 17.213], [-4.349, 5.891, 17.144], [-4.249, 8.754, 16.98], [-10.739, 6.997, 17.055], [-7.095, 6.792, 17.112], [2.103, 4.966, 17.492], [-4.419, 3.126, 17.496], [-1.605, 5.107, 17.213], [0.075, 3.51, 18.834], [-2.534, 7.276, 18.8], [-9.095, 5.371, 18.645], [-7.137, 9.571, 20.103], [-1.913, 2.16, 20.256], [-4.481, 5.831, 20.177], [1.92, 4.831, 20.411], [-4.591, 3.018, 20.471], [-7.21, 6.729, 20.156], [-9.947, 7.501, 20.494], [-0.79, 5.705, 20.589], [-7.331, 3.898, 20.41], [-2.677, 4.321, 22.088], [-5.345, 8.027, 21.812], [-0.219, 0.656, 22.008], [1.718, 4.712, 23.336], [-4.857, 3.02, 23.337], [-7.371, 6.59, 23.086], [-0.883, 5.702, 23.783], [-7.504, 3.826, 23.53], [-10.009, 7.464, 23.46]]}, "structure_relaxed_in_r2scan": {"lattice_angstrom": [[3.921, 5.545, 0.0], [-11.762, 5.545, 0.0], [0.283, -0.537, 40.759]], "species": ["Sn", "Sn", "Sn", "Au", "Au", "Au", "Sn", "Au", "Sn", "Sn", "Au", "Sn", "Sn", "Sn", "Si", "Si", "Ge", "Si", "Ge", "Si", "Ge", "Ge", "Si", "Ge", "Ge", "Ge", "Si", "Ge", "Si", "Si", "Si", "Si", "Si", "Ge", "Si", "Ge", "Ge", "Ge", "Si", "Si", "Si", "Si", "Ge", "Ge", "Ge", "Ge", "Si", "Si", "Si", "Si", "Ge", "Ge", "Ge", "Ge", "Si", "Si", "Si", "Si", "Ge", "Ge", "Ge", "Ge", "Si", "Si", "Si", "Si", "Ge", "Ge", "Ge", "Ge", "Si", "Si", "Si", "Si", "Ge", "Ge", "Ge", "Ge", "Si", "Si", "Si", "Si", "Ge", "Ge", "Ge", "Ge", "Si", "Si", "Si", "Si", "Ge", "Ge", "Ge", "Ge", "Ge", "Ge", "Si", "Ge", "Ge", "Si", "Si", "Si", "Ge", "Si", "Si", "Si", "Ge", "Ge", "Si", "Ge", "Ge", "Si", "Ge", "Ge", "Si", "Si", "Ge", "Si", "Sn", "Au", "Sn", "Sn", "Sn", "Sn", "Sn", "Au", "Au", "Au", "Au", "Au", "Au", "Sn", "Sn", "Sn", "Sn", "Sn", "Sn", "Au", "Au", "Au", "Sn", "Sn", "Sn", "Au", "Au", "Au", "Sn", "Sn", "Sn", "Au", "Au", "Au", "Sn", "Sn", "Sn", "Au", "Au", "Au"], "cartesian_positions_angstrom": [[-3.872, 6.985, -17.152], [-10.548, 5.043, -17.237], [-1.216, 3.237, -16.911], [-5.875, 5.675, -15.723], [-3.497, 2.371, -15.434], [-8.312, 9.017, -15.704], [-6.054, 8.01, -14.377], [-1.051, 2.597, -14.157], [-3.642, 4.9, -14.264], [-8.184, 4.907, -14.338], [-1.926, 6.986, -13.996], [-9.95, 7.291, -14.182], [0.192, 5.199, -14.131], [3.278, 5.456, -13.88], [-1.97, 8.178, -11.911], [-1.868, 2.824, -11.808], [-3.942, 4.038, -11.754], [-5.921, 8.316, -11.76], [-7.818, 4.072, -11.781], [-9.806, 8.299, -11.706], [0.056, 4.206, -11.586], [-7.872, 9.695, -11.623], [-3.926, 5.502, -9.844], [-1.986, 6.916, -9.854], [-5.892, 6.883, -9.834], [-1.923, 1.436, -9.826], [-7.839, 5.501, -9.838], [-9.793, 6.884, -9.788], [0.026, 5.639, -9.715], [3.906, 5.557, -9.725], [-1.973, 8.301, -7.876], [-5.878, 8.289, -7.87], [-1.946, 2.813, -7.861], [-3.935, 4.154, -7.86], [-9.796, 8.302, -7.842], [-7.844, 4.143, -7.86], [0.026, 4.18, -7.82], [-7.835, 9.681, -7.813], [-7.843, 5.533, -5.892], [-3.925, 5.535, -5.889], [0.001, -0.004, -5.874], [0.01, 5.558, -5.866], [-5.881, 6.926, -5.888], [-1.964, 6.93, -5.895], [-9.8, 6.926, -5.878], [-1.95, 1.403, -5.898], [-5.881, 8.317, -3.921], [-5.881, 2.772, -3.921], [1.96, 2.772, -3.921], [-1.96, 2.772, -3.921], [-7.841, 4.158, -3.921], [-3.921, 4.158, -3.921], [-7.841, 9.703, -3.921], [0.0, 4.158, -3.921], [-7.841, 5.545, -1.96], [-3.921, 5.545, -1.96], [0.0, 0.0, -1.96], [0.0, 5.545, -1.96], [-5.881, 6.931, -1.96], [-1.96, 6.931, -1.96], [-9.802, 6.931, -1.96], [-1.96, 1.386, -1.96], [-5.881, 8.317, 0.0], [-5.881, 2.772, 0.0], [1.96, 2.772, 0.0], [-1.96, 2.772, 0.0], [-7.841, 4.158, 0.0], [-3.921, 4.158, 0.0], [-7.841, 9.703, 0.0], [0.0, 4.158, 0.0], [-7.841, 5.545, 1.96], [-3.921, 5.545, 1.96], [0.0, 0.0, 1.96], [0.0, 5.545, 1.96], [-5.881, 6.931, 1.96], [-1.96, 6.931, 1.96], [-9.802, 6.931, 1.96], [-1.96, 1.386, 1.96], [-5.881, 8.317, 3.921], [-5.881, 2.772, 3.921], [1.96, 2.772, 3.921], [-1.96, 2.772, 3.921], [-7.841, 4.158, 3.921], [-3.921, 4.158, 3.921], [-7.841, 9.703, 3.921], [0.0, 4.158, 3.921], [-7.846, 5.532, 5.887], [-3.916, 5.548, 5.89], [-0.008, -0.004, 5.877], [-0.003, 5.547, 5.891], [-5.886, 6.929, 5.894], [-1.951, 6.94, 5.896], [-9.811, 6.925, 5.856], [-1.961, 1.398, 5.899], [-7.834, 4.114, 7.832], [-7.859, 9.692, 7.831], [1.931, 2.786, 7.784], [-3.905, 4.185, 7.872], [-0.017, 4.195, 7.882], [-1.962, 2.78, 7.878], [-1.932, 8.316, 7.877], [-5.896, 8.297, 7.873], [-9.805, 6.869, 9.645], [-7.864, 5.499, 9.767], [-7.856, 11.073, 9.788], [-3.898, 5.594, 9.829], [-1.958, 1.4, 9.853], [-5.899, 6.896, 9.838], [0.009, 5.579, 9.876], [-1.957, 7.006, 9.907], [-7.876, 9.588, 11.668], [-9.789, 8.159, 11.609], [0.071, 4.078, 11.757], [-8.011, 4.271, 11.834], [-1.961, 2.803, 11.819], [-5.922, 2.991, 11.816], [-3.881, 4.256, 11.81], [-5.925, 8.222, 11.858], [-9.144, 6.374, 13.469], [-6.483, 6.944, 13.837], [-4.128, 5.724, 14.094], [-7.732, 10.629, 14.133], [-1.586, 1.877, 14.28], [-1.97, 7.683, 14.287], [0.398, 4.17, 14.423], [-9.028, 8.442, 15.424], [-6.229, 4.532, 15.552], [0.098, 6.563, 15.663], [-6.986, 9.664, 16.871], [-1.801, 2.174, 17.255], [-4.391, 5.914, 17.192], [-4.283, 8.768, 16.904], [-10.776, 6.998, 17.01], [-7.113, 6.802, 17.106], [2.096, 4.934, 17.49], [-4.451, 3.126, 17.494], [-1.663, 5.089, 17.193], [0.063, 3.514, 18.804], [-2.555, 7.294, 18.801], [-9.098, 5.356, 18.606], [-7.152, 9.572, 20.063], [-1.911, 2.132, 20.232], [-4.494, 5.81, 20.171], [1.91, 4.807, 20.407], [-4.59, 3.009, 20.468], [-7.2, 6.734, 20.107], [-9.924, 7.5, 20.486], [-0.77, 5.698, 20.599], [-7.306, 3.92, 20.421], [-2.628, 4.249, 22.086], [-5.328, 8.02, 21.779], [-0.19, 0.628, 21.974], [1.772, 4.685, 23.334], [-4.815, 2.942, 23.349], [-7.321, 6.556, 23.033], [-0.852, 5.628, 23.818], [-7.502, 3.786, 23.49], [-9.949, 7.421, 23.377]]}}], "notes_on_the_results": {"notes": ["the search could add or remove atoms at the chemical potentials given, as if from a reservoir, and the interface energy includes what that gained; had the two crystals been their only source, with pure elements left over, the same cells would give 0.75 J/m², or less if those elements reacted in turn"]}, "run_times": ["structure search with the learned potential PET-MAD, 2 runs (158 to 165 atoms): 821 to 863 s each on 16 vCPUs (AMD EPYC).", "r²SCAN relaxation in our DFT code, 2 runs (158 to 165 atoms): 199 to 288 s each on 16 vCPUs (AMD EPYC, Intel Xeon).", "r²SCAN single point in our DFT code (165 atoms): 683 s on 16 vCPUs (AMD EPYC).", "r²SCAN single point in our DFT code (158 atoms): 289 s on 16 vCPUs (Intel Xeon)."]}